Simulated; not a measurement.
{"material": "amorphous Si₄₇B₂₉Al₁₆Ge₈ oxide", "family": "silicate glasses and oxynitrides", "design": {"base": "Si", "second": "Al", "second_percent": 16, "third": "Ge", "third_percent": 8, "fourth": "B", "fourth_percent": 29, "nitrogen": 0}, "nominal_atomic_percent": {"Al": 5.77, "B": 10.45, "Ge": 2.88, "O": 63.96, "Si": 16.94}, "method": "One cell of this glass, which learned potentials quenched from the melt and DFT then relaxed. One cell's values scatter about the glass's. Springs kept the hot anions from pairing. So fast a quench leaves more disorder than a real glass has, and the composition may really crystallise or unmix. VASP then calculated the cells in r²SCAN+rVV10 at one k-point, without spin. A cell counts as relaxed if no force is over 0.15 eV/Å. A learned potential proposes how the ions follow a strain or a field, and directions in which it slides are pinned. That can leave one cell's modulus a fifth too high. The moduli are Voigt's averages, an upper bound. Neighbours are counted within 1.32 times the cation's usual distance to its three nearest anions, and their means are over the cations. The mean bond length averages each kind of bond's median. The formation energy is from the elements' crystals and molecules, whose runs had their own cutoff and k-meshes, with no correction. The electrons' responses are plain r²SCAN's. The spectrum is of independent electrons on a finer mesh, with the empty bands raised by HSE06's shift. Tauc's line is fitted where α is 30,000 to 200,000 per cm, and no gap is given where it ends well below the cells' lowest transitions. The index is at 633 nm, from ε∞ in a finite field, with that spectrum's dispersion.", "check_against_measurements": {"summary": "Against measurements on dense films and bulk glasses of oxides and oxynitrides, this method's mean error, and its root-mean-square error in a change, were: density 1% low and 5% (45 cases); Young's modulus 18% low and 21% (29 cases); index 1% high and 3% (34 cases); dielectric constant κ 3% low and 37% (76 cases); Tauc gap 13% low and 23% (31 cases, and 1 with no value). Over amorphous materials of all sorts, they were 1% high and 2% for 50 bond lengths, and 1% high and 13% for 53 coordination numbers. No formation energy or thermal conductivity was compared.", "properties": {"density": {"bar": "met", "least_change_taken_as_resolved": "12%"}, "Young's modulus": {"bar": "missed, with an error in a change of 21% (23% among films), against a bar of 11% and 64% for predicting no change", "least_change_taken_as_resolved": "26%"}, "refractive index": {"bar": "missed, with an error in a change of 4.1% among films, against a bar of 3.5% and 19% for predicting no change", "least_change_taken_as_resolved": "7%"}, "dielectric constant κ": {"bar": "missed, with an error in a change of 37% (45% among films), against a bar of 15% and 90% for predicting no change", "least_change_taken_as_resolved": "57%"}, "Tauc gap": {"bar": "missed, with an error in a change of 23%, against a bar of 9% and 39% for predicting no change", "least_change_taken_as_resolved": "26%"}, "mean bond length": {"bar": "missed, with an error in a change of 2.7% among films, against a bar of 2% and 22% for predicting no change", "least_change_taken_as_resolved": "4%"}, "mean coordination number": {"bar": "missed, with an error in a change of 13% (15% among films), against a bar of 10% and 69% for predicting no change", "least_change_taken_as_resolved": "17%"}}}, "atoms_in_the_cell": {"Al": 5, "B": 11, "Ge": 3, "O": 64, "Si": 17}, "density_g_per_cm3": 2.224, "youngs_modulus_gpa": 50.134, "mean_coordination": 3.778, "mean_bond_length_angstrom": 1.596, "formation_energy_ev_per_atom": -2.748, "bulk_modulus_gpa": 34.227, "shear_modulus_gpa": 19.96, "failures": [], "structure_from_the_learned_potential": {"cubic_cell_side_angstrom": 11.397, "positions_angstrom": {"Al": [[2.367, 4.933, 5.971], [6.629, 3.182, 9.454], [7.106, 1.602, 7.203], [9.673, 10.968, 6.279], [7.873, 10.029, 4.245]], "B": [[4.307, 10.23, 9.968], [8.917, 1.148, 8.702], [0.71, 8.082, 3.701], [3.187, 0.197, 4.591], [4.817, 0.399, 6.378], [9.988, 1.152, 4.068], [4.571, 1.439, 9.86], [8.976, 8.237, 6.58], [10.661, 0.14, 1.76], [5.821, 10.747, 2.445], [2.477, 8.799, 10.474]], "Ge": [[9.146, 8.008, 9.452], [0.734, 9.223, 1.316], [6.584, 0.906, 0.353]], "O": [[3.805, 8.356, 4.871], [4.313, 5.858, 2.091], [5.332, 3.109, 4.572], [0.19, 6.828, 3.686], [5.517, 11.192, 1.145], [7.588, 2.475, 5.855], [4.742, 0.116, 9.821], [6.502, 7.091, 2.666], [1.952, 11.126, 4.713], [5.178, 6.503, 9.109], [6.966, 11.074, 3.052], [8.802, 6.23, 3.606], [7.937, 2.134, 8.828], [11.364, 10.88, 6.443], [4.819, 9.958, 3.001], [8.54, 7.045, 1.14], [5.562, 2.231, 2.185], [1.548, 8.53, 2.689], [11.141, 4.242, 3.343], [5.644, 2.069, 10.573], [0.886, 4.012, 5.725], [5.76, 2.841, 7.913], [5.924, 6.655, 0.135], [8.568, 7.045, 6.099], [4.276, 8.139, 7.346], [8.846, 9.441, 5.907], [7.715, 3.17, 3.393], [10.417, 2.196, 4.839], [1.395, 8.592, 11.239], [7.652, 2.222, 0.847], [9.192, 0.131, 4.648], [5.094, 9.217, 9.537], [10.415, 0.999, 2.783], [0.489, 10.922, 1.664], [2.925, 7.81, 9.658], [7.143, 5.001, 5.235], [9.717, 11.367, 0.79], [9.392, 9.564, 10.205], [6.953, 4.756, 9.933], [6.416, 9.335, 5.048], [7.545, 7.368, 9.519], [6.589, 4.618, 1.54], [1.808, 5.43, 2.143], [10.151, 6.956, 10.402], [7.536, 11.294, 10.714], [3.384, 3.445, 2.638], [9.734, 4.676, 5.528], [9.749, 0.741, 9.671], [3.621, 1.171, 3.781], [10.868, 5.829, 1.259], [10.572, 8.489, 1.22], [2.274, 6.622, 6.465], [9.598, 8.327, 7.812], [6.045, 0.26, 6.842], [0.37, 8.941, 4.71], [3.69, 2.204, 9.184], [8.767, 0.562, 7.464], [3.926, 1.384, 6.689], [8.509, 8.827, 3.178], [3.349, 3.962, 7.104], [3.181, 5.228, 4.461], [2.086, 9.279, 6.63], [3.082, 10.04, 10.522], [4.273, 10.92, 5.363]], "Si": [[4.102, 2.712, 7.653], [4.938, 9.45, 4.545], [0.287, 5.571, 2.624], [10.074, 7.065, 0.628], [4.44, 2.494, 3.347], [6.47, 6.285, 10.062], [3.17, 5.043, 2.897], [4.375, 7.871, 8.91], [8.597, 5.747, 5.131], [5.821, 6.059, 1.626], [9.14, 11.036, 10.738], [1.081, 10.065, 5.649], [3.048, 7.99, 6.304], [6.931, 3.453, 4.809], [6.928, 3.129, 2.0], [8.11, 7.38, 2.685], [10.947, 3.772, 4.892]]}}, "structure_relaxed_by_dft": {"cubic_cell_side_angstrom": 11.378, "positions_angstrom": {"Al": [[2.35, 4.888, 5.964], [6.6, 3.103, 9.485], [7.124, 1.599, 7.194], [9.655, 10.968, 6.234], [7.839, 10.079, 4.198]], "B": [[4.387, 10.174, 10.035], [8.884, 1.072, 8.722], [0.784, 8.044, 3.612], [3.252, 0.165, 4.538], [4.861, 0.357, 6.338], [9.933, 1.195, 4.067], [4.527, 1.398, 9.842], [8.922, 8.287, 6.598], [10.641, 0.148, 1.795], [5.716, 10.724, 2.432], [2.496, 8.807, 10.494]], "Ge": [[9.069, 7.99, 9.469], [0.743, 9.227, 1.284], [6.498, 0.994, 0.491]], "O": [[3.812, 8.271, 4.861], [4.307, 5.883, 2.131], [5.388, 3.111, 4.514], [0.283, 6.78, 3.64], [5.369, 11.223, 1.172], [7.599, 2.553, 5.896], [4.708, 0.083, 9.738], [6.488, 7.175, 2.652], [2.004, 11.109, 4.651], [5.123, 6.447, 9.088], [6.853, 11.11, 3.046], [8.803, 6.373, 3.629], [7.895, 2.053, 8.861], [11.352, 10.872, 6.323], [4.768, 9.865, 2.98], [8.522, 7.052, 1.122], [5.67, 2.239, 2.134], [1.624, 8.473, 2.587], [11.124, 4.217, 3.338], [5.566, 2.048, 10.597], [0.851, 3.996, 5.754], [5.747, 2.779, 7.924], [5.879, 6.648, 0.13], [8.557, 7.054, 6.18], [4.262, 8.151, 7.342], [8.832, 9.446, 5.847], [7.793, 3.184, 3.4], [10.341, 2.227, 4.866], [1.306, 8.683, 11.116], [7.68, 2.313, 0.79], [9.107, 0.179, 4.627], [5.148, 9.157, 9.545], [10.414, 1.028, 2.81], [0.492, 10.909, 1.697], [2.916, 7.835, 9.639], [7.13, 5.056, 5.181], [9.675, 11.321, 0.861], [9.167, 9.468, 10.372], [6.88, 4.685, 9.965], [6.43, 9.278, 4.99], [7.516, 7.246, 9.457], [6.61, 4.691, 1.627], [1.811, 5.32, 2.059], [10.138, 6.952, 10.373], [7.431, 11.315, 10.845], [3.473, 3.415, 2.564], [9.711, 4.736, 5.494], [9.669, 0.597, 9.693], [3.729, 1.133, 3.736], [10.826, 5.786, 1.245], [10.585, 8.437, 1.269], [2.29, 6.572, 6.47], [9.48, 8.481, 7.854], [6.103, 0.246, 6.771], [0.415, 8.935, 4.585], [3.649, 2.162, 9.15], [8.787, 0.572, 7.437], [3.954, 1.329, 6.657], [8.486, 8.941, 3.069], [3.351, 3.904, 7.055], [3.104, 5.15, 4.422], [2.07, 9.242, 6.559], [3.221, 9.959, 10.716], [4.307, 10.85, 5.329]], "Si": [[4.094, 2.659, 7.632], [4.938, 9.363, 4.519], [0.309, 5.519, 2.583], [10.062, 7.049, 0.62], [4.517, 2.468, 3.295], [6.414, 6.219, 10.044], [3.169, 4.994, 2.856], [4.375, 7.852, 8.904], [8.578, 5.823, 5.127], [5.804, 6.112, 1.644], [9.013, 10.98, 10.833], [1.1, 10.046, 5.555], [3.045, 7.948, 6.295], [6.971, 3.489, 4.799], [7.026, 3.203, 1.991], [8.097, 7.468, 2.651], [10.903, 3.785, 4.896]]}}, "run_times": ["melt and quench on the learned potential PET-MAD-S 1.6 (with VASP's single points, to correct its pressure), 6 runs (100 to 102 atoms): 5,191 to 8,632 s each on 4 vCPUs (AMD EPYC, Intel Xeon).", "r²SCAN+rVV10 relaxation in VASP, 6 runs (100 to 102 atoms): 472 to 1,963 s each on 16 vCPUs (AMD EPYC, Intel Xeon).", "r²SCAN response to a field in VASP, 4 runs (100 atoms): 874 to 2,073 s each on 16 vCPUs (AMD EPYC, Intel Xeon).", "r²SCAN+rVV10 force constants in VASP, 4 runs (100 atoms): 858 to 1,529 s each on 16 vCPUs (AMD EPYC, Intel Xeon).", "r²SCAN+rVV10 elastic constants in VASP, 6 runs (100 to 102 atoms): 1,426 to 2,261 s each on 16 vCPUs (AMD EPYC, Intel Xeon).", "HSE06 levels in VASP, 4 runs (100 atoms): 130 to 187 s each on 16 vCPUs (AMD EPYC, Intel Xeon).", "r²SCAN optical spectrum in VASP, 4 runs (100 atoms): 349 to 719 s each on 16 vCPUs (AMD EPYC, Intel Xeon).", "r²SCAN response to a field in VASP (again, by damped steps, as the Born charges had missed their sum rule), 2 runs (100 atoms): 1,639 to 2,080 s each on 16 vCPUs (AMD EPYC)."]}